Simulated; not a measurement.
{"material": "amorphous Al₅₁Ti₂₉La₂₀ oxide", "family": "amorphous high-κ oxides", "design": {"base": "Al", "second": "Ti", "second_percent": 29, "third": "La", "third_percent": 20, "fourth": null, "fourth_percent": 0, "nitrogen": 0}, "nominal_atomic_percent": {"Al": 19.28, "La": 7.56, "O": 62.19, "Ti": 10.96}, "method": "One cell of this glass, which learned potentials quenched from the melt and DFT then relaxed. One cell's values scatter about the glass's. Springs kept the hot anions from pairing. So fast a quench leaves more disorder than a real glass has, and the composition may really crystallise or unmix. VASP then calculated the cells in r²SCAN+rVV10 at one k-point, without spin. A cell counts as relaxed if no force is over 0.15 eV/Å. A learned potential proposes how the ions follow a strain or a field, and directions in which it slides are pinned. That can leave one cell's modulus a fifth too high. The moduli are Voigt's averages, an upper bound. Neighbours are counted within 1.32 times the cation's usual distance to its three nearest anions, and their means are over the cations. The mean bond length averages each kind of bond's median. The formation energy is from the elements' crystals and molecules, whose runs had their own cutoff and k-meshes, with no correction. The electrons' responses are plain r²SCAN's. The spectrum is of independent electrons on a finer mesh, with the empty bands raised by HSE06's shift. Tauc's line is fitted where α is 30,000 to 200,000 per cm, and no gap is given where it ends well below the cells' lowest transitions. The index is at 633 nm, from ε∞ in a finite field, with that spectrum's dispersion.", "check_against_measurements": {"summary": "Against measurements on dense films and bulk glasses of oxides and oxynitrides, this method's mean error, and its root-mean-square error in a change, were: density 1% low and 5% (45 cases); Young's modulus 18% low and 21% (29 cases); index 1% high and 3% (34 cases); dielectric constant κ 3% low and 37% (76 cases); Tauc gap 13% low and 23% (31 cases, and 1 with no value). Over amorphous materials of all sorts, they were 1% high and 2% for 50 bond lengths, and 1% high and 13% for 53 coordination numbers. No formation energy or thermal conductivity was compared.", "properties": {"density": {"bar": "met", "least_change_taken_as_resolved": "12%"}, "Young's modulus": {"bar": "missed, with an error in a change of 21% (23% among films), against a bar of 11% and 64% for predicting no change", "least_change_taken_as_resolved": "26%"}, "refractive index": {"bar": "missed, with an error in a change of 4.1% among films, against a bar of 3.5% and 19% for predicting no change", "least_change_taken_as_resolved": "7%"}, "dielectric constant κ": {"bar": "missed, with an error in a change of 37% (45% among films), against a bar of 15% and 90% for predicting no change", "least_change_taken_as_resolved": "57%"}, "Tauc gap": {"bar": "missed, with an error in a change of 23%, against a bar of 9% and 39% for predicting no change", "least_change_taken_as_resolved": "26%"}, "mean bond length": {"bar": "missed, with an error in a change of 2.7% among films, against a bar of 2% and 22% for predicting no change", "least_change_taken_as_resolved": "4%"}, "mean coordination number": {"bar": "missed, with an error in a change of 13% (15% among films), against a bar of 10% and 69% for predicting no change", "least_change_taken_as_resolved": "17%"}}}, "atoms_in_the_cell": {"Al": 19, "La": 7, "O": 61, "Ti": 11}, "density_g_per_cm3": 4.301, "mean_coordination": 5.622, "mean_bond_length_angstrom": 2.034, "formation_energy_ev_per_atom": -3.39, "static_dielectric_constant": 19.608, "refractive_index": 1.98, "tauc_gap_ev": 4.507, "electronic_dielectric_constant": 3.791, "hse06_gap_between_levels_at_gamma_ev": 4.273, "failures": ["It gave no elastic constants. They came out unstable, which this method's noise can cause."], "structure_from_the_learned_potential": {"cubic_cell_side_angstrom": 10.476, "positions_angstrom": {"Al": [[7.976, 3.931, 6.866], [1.282, 1.416, 1.945], [0.69, 2.772, 7.714], [9.782, 3.011, 10.354], [6.018, 3.249, 8.892], [3.137, 2.039, 9.76], [7.036, 3.179, 0.988], [8.851, 8.588, 0.695], [5.987, 0.578, 0.11], [2.721, 8.328, 5.799], [3.598, 9.989, 0.495], [8.009, 1.148, 8.6], [0.401, 0.733, 4.77], [4.207, 5.02, 0.181], [8.393, 5.923, 0.291], [0.216, 6.808, 2.617], [9.952, 8.494, 5.03], [6.591, 1.777, 5.736], [6.378, 8.679, 9.279]], "La": [[5.727, 9.787, 3.661], [7.39, 6.122, 4.046], [4.585, 2.773, 3.201], [0.424, 10.12, 8.17], [3.916, 0.609, 7.1], [4.228, 4.597, 6.711], [0.567, 4.057, 4.909]], "O": [[0.368, 3.867, 9.221], [3.643, 9.584, 2.247], [4.366, 0.629, 9.711], [2.247, 2.82, 2.792], [2.755, 7.406, 4.149], [5.436, 7.507, 3.028], [9.929, 2.036, 3.919], [2.484, 0.974, 0.707], [3.415, 6.952, 6.696], [7.317, 3.403, 5.279], [7.483, 7.753, 10.356], [7.167, 8.014, 7.746], [5.48, 9.259, 0.499], [7.505, 8.472, 4.945], [1.9, 1.604, 8.546], [9.07, 6.108, 9.114], [6.658, 3.731, 2.664], [7.234, 6.139, 1.653], [1.311, 6.975, 8.711], [7.097, 2.208, 7.476], [0.985, 1.502, 6.232], [1.157, 9.028, 5.199], [9.588, 8.213, 6.76], [7.127, 10.26, 9.356], [5.225, 5.461, 4.67], [1.636, 0.444, 3.49], [2.868, 3.719, 10.434], [4.822, 8.592, 8.477], [3.565, 5.653, 8.936], [1.267, 8.144, 2.061], [4.746, 6.701, 0.33], [8.749, 0.144, 7.246], [9.659, 6.985, 1.16], [9.092, 4.509, 3.646], [7.23, 1.176, 4.121], [2.494, 9.157, 7.444], [9.792, 7.114, 4.036], [8.44, 5.638, 6.297], [5.656, 4.031, 0.054], [9.572, 1.619, 9.27], [9.674, 3.379, 6.885], [7.998, 9.447, 1.973], [2.902, 4.655, 4.68], [6.921, 2.07, 9.968], [5.547, 1.256, 1.7], [1.832, 4.199, 7.283], [10.186, 8.897, 10.065], [2.597, 8.681, 10.176], [1.035, 5.296, 2.846], [6.166, 10.475, 6.243], [8.467, 4.131, 0.318], [9.529, 10.085, 4.4], [0.477, 2.893, 1.172], [10.332, 0.312, 1.694], [3.738, 4.938, 2.042], [6.577, 4.582, 7.862], [3.706, 9.606, 4.969], [1.512, 5.834, 0.401], [4.836, 2.19, 5.505], [8.277, 2.015, 1.82], [4.373, 2.765, 8.396]], "Ti": [[1.804, 4.177, 1.626], [8.912, 0.452, 2.689], [8.17, 2.985, 3.583], [2.336, 9.18, 3.352], [8.63, 6.832, 7.59], [3.766, 5.921, 3.71], [5.965, 7.459, 1.29], [7.601, 9.361, 6.502], [3.338, 7.639, 8.422], [1.099, 7.664, 0.076], [1.69, 5.146, 8.998]]}}, "structure_relaxed_by_dft": {"cubic_cell_side_angstrom": 10.487, "positions_angstrom": {"Al": [[7.998, 3.939, 6.848], [1.321, 1.427, 1.944], [0.682, 2.774, 7.768], [9.765, 2.979, 10.405], [6.026, 3.294, 8.873], [3.153, 2.046, 9.762], [6.946, 3.045, 0.988], [8.87, 8.524, 0.73], [5.968, 0.604, 10.461], [2.668, 8.366, 5.809], [3.612, 9.979, 0.47], [8.023, 1.177, 8.553], [0.434, 0.69, 4.778], [4.224, 5.045, 0.199], [8.39, 5.847, 0.312], [0.22, 6.79, 2.658], [9.846, 8.514, 5.056], [6.604, 1.822, 5.708], [6.388, 8.66, 9.293]], "La": [[5.756, 9.822, 3.746], [7.385, 6.082, 4.045], [4.61, 2.805, 3.193], [0.418, 10.109, 8.229], [3.784, 0.732, 7.008], [4.242, 4.682, 6.739], [0.507, 4.021, 4.941]], "O": [[0.344, 3.862, 9.273], [3.676, 9.615, 2.243], [4.335, 0.601, 9.639], [2.256, 2.809, 2.796], [2.776, 7.44, 4.163], [5.682, 7.675, 3.088], [9.953, 2.028, 3.934], [2.541, 0.993, 0.713], [3.318, 6.964, 6.7], [7.363, 3.449, 5.233], [7.482, 7.773, 10.387], [7.177, 7.974, 7.775], [5.506, 9.331, 0.484], [7.662, 8.514, 5.061], [1.884, 1.607, 8.578], [9.033, 6.085, 9.146], [6.69, 3.745, 2.654], [7.232, 6.142, 1.652], [1.295, 6.943, 8.765], [7.151, 2.243, 7.405], [1.042, 1.493, 6.231], [1.101, 9.053, 5.192], [9.659, 8.203, 6.836], [7.073, 10.274, 9.201], [5.119, 5.486, 4.574], [1.654, 0.438, 3.478], [2.868, 3.735, 10.435], [4.831, 8.411, 8.567], [3.589, 5.694, 8.998], [1.27, 8.136, 2.08], [4.673, 6.721, 0.544], [8.785, 0.148, 7.221], [9.672, 6.924, 1.185], [9.139, 4.514, 3.557], [7.209, 1.215, 4.097], [2.492, 9.198, 7.454], [9.78, 7.117, 4.052], [8.497, 5.634, 6.285], [5.667, 4.054, 0.019], [9.582, 1.603, 9.276], [9.694, 3.366, 6.911], [8.049, 9.444, 1.975], [2.836, 4.565, 4.792], [6.947, 2.075, 9.861], [5.657, 1.505, 1.493], [1.85, 4.195, 7.362], [10.191, 8.856, 10.105], [2.578, 8.691, 10.185], [1.18, 5.358, 2.933], [6.146, 0.03, 6.236], [8.421, 4.07, 0.324], [9.555, 10.109, 4.337], [0.481, 2.902, 1.196], [10.396, 0.32, 1.649], [3.718, 4.872, 2.06], [6.58, 4.605, 7.818], [3.67, 9.645, 4.979], [1.497, 5.81, 0.448], [4.855, 2.248, 5.48], [8.32, 1.997, 1.798], [4.377, 2.79, 8.393]], "Ti": [[1.813, 4.184, 1.636], [8.979, 0.429, 2.651], [8.205, 2.982, 3.526], [2.35, 9.19, 3.338], [8.667, 6.825, 7.603], [3.556, 5.82, 3.742], [6.007, 7.503, 1.325], [7.562, 9.401, 6.61], [3.272, 7.644, 8.437], [1.096, 7.64, 0.103], [1.701, 5.104, 9.048]]}}, "run_times": ["melt and quench on the learned potential PET-MAD-S 1.6 (with VASP's single points, to correct its pressure), 6 runs (98 to 103 atoms): 4,591 to 7,649 s each on 4 vCPUs (AMD EPYC).", "r²SCAN+rVV10 relaxation in VASP, 6 runs (98 to 103 atoms): 318 to 1,140 s each on 16 vCPUs (AMD EPYC, Intel Xeon).", "r²SCAN response to a field in VASP, 4 runs (98 to 103 atoms): 959 to 2,683 s each on 16 vCPUs (AMD EPYC, Intel Xeon).", "r²SCAN+rVV10 force constants in VASP, 4 runs (98 to 103 atoms): 591 to 858 s each on 16 vCPUs (AMD EPYC, Intel Xeon).", "r²SCAN+rVV10 elastic constants in VASP, with no result: 1,912 s on 16 vCPUs (AMD EPYC).", "HSE06 levels in VASP, 4 runs (98 to 103 atoms): 217 to 337 s each on 16 vCPUs (AMD EPYC, Intel Xeon).", "r²SCAN optical spectrum in VASP, 4 runs (98 to 103 atoms): 845 to 1,872 s each on 16 vCPUs (AMD EPYC).", "r²SCAN+rVV10 elastic constants in VASP, 5 runs (98 to 103 atoms): 849 to 2,222 s each on 16 vCPUs (AMD EPYC, Intel Xeon)."]}